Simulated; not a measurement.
{"guest": "H", "face": "CoSi(100)", "about": "H on the face and between the atoms under it. That bears on whether it gathers at the face of a growing film of CoSi, or is buried in it. The face was cut from the crystal with a = 4.42 Å, with Co and Si outermost. In r²SCAN+rVV10 a thinner clean slab has a lower magnetic state, which isn't used.", "coverage": "1 H atom in the cell, or 1.3 on each nm²", "method": "Plane-wave PAW DFT in VASP 6.6.1, with its usual datasets at 450 eV. rev-vdW-DF2 made the structures, from the proposals of the learned potential PET-MAD. RPBE, BEEF-vdW and r²SCAN+rVV10 are single points on those, with all lengths scaled to each one's own lattice. The face is an ideal one, in a small cell with no other defect, and energies are electronic unless they say otherwise. The slab is Co40Si40, 9.7 Å thick with its lowest 24 atoms held, in a cell of 0.78 nm² by 23.3 Å. Its k-mesh is 3×3 for structures and 4×4 shifted for energies, which are extrapolated from a Gaussian smearing of 0.2 eV, and have a dipole correction. The slab's runs have no spin, and each state was tested for a magnet from one start in rev-vdW-DF2. Against rev-vdW-DF2's, lengths are +0.9% in RPBE, +0.3% in BEEF-vdW, -0.9% in r²SCAN+rVV10. A depth is measured from the surface that a ball of radius 4 Å traces as it rolls over the film's nuclei. An atom is on the face where that is negative, shallow down to 2.15 Å, and deep from there to 4.3 Å.", "search": "PET-MAD relaxed 224 starts of the atom, on the face and under it, and found 28 minima that leave the other atoms on their sites. DFT relaxed the lowest few of each zone, and also started in up to three shallow holes where PET-MAD has no minimum. A zone's state is the lowest that ended there. Any structure in which whole planes of the film had slid was set aside, even if lower, since these values are for the unfaulted film. PET-MAD then tried 31 bands between near minima, and 48 pushes of the atom. A top is the highest saddle that DFT converged on the lowest route that was found between two states, and was followed down on both sides. A route may begin at any site on the face whose depth is less than −0.8 Å, since moves along the face are taken to be easier. A lower state or route may exist, and a hop this near the face needn't have the bulk's barrier.", "known_errors": ["Our check against measurements, mostly quoted ones, had only lone atoms in pure metals, with no halogen and only two on a lattice site. It added the interstitials' zero-point energies. For the deepest H's energy against the enthalpy of solution in the bulk, in 14 cases (H), rev-vdW-DF2 was off by a mean 0.11 eV (24% of their mean size), and by 21% in the changes between them, which met our mark. The first figure is 42% in RPBE, 52% in BEEF-vdW and 23% in r²SCAN+rVV10. For the face's state against the deepest, beside the enthalpy of segregation, in 15 cases (C, S, Si and H), rev-vdW-DF2 was off by a mean 0.29 eV (23% of their mean size), and by 56% in the changes between them, which missed our mark. The first figure is 25% in RPBE, 25% in BEEF-vdW and 30% in r²SCAN+rVV10. Those on a lattice site were off by 0.70 eV (50%) and 0.75 eV (79%), against measurements that we had marked beforehand as weak.", "For the barriers against measured ones, most of which are of diffusion in the bulk and were set beside the inner hop's, in 15 cases (C, H, N and O), rev-vdW-DF2 was off by a mean 0.24 eV (18% of their mean size), and by 34% in the changes between them, which missed our mark. The first figure is 17% in RPBE, 19% in BEEF-vdW and 19% in r²SCAN+rVV10.", "In random samples, the differences between a case's states and tops moved by a mean 0.01 eV (1% of their mean size) and at most 0.10 eV, in 174 cases, with two more k-points each way in rev-vdW-DF2. Lone atoms' formation energies then moved by a mean 0.01 eV (1% of their mean size) and at most 0.14 eV, in 171 cases. The Bader charges' grid wasn't tested.", "Our DFT code, a second code with its own datasets, differed on the energies between states and tops by a mean 0.02 eV (1% of their mean size) and at most 0.14 eV, in 122 cases, and in r²SCAN+rVV10 by a mean 0.02 eV (1% of their mean size) and at most 0.15 eV, in 122 cases. It didn't repeat the formation energies.", "On lattice sites, a larger slab moved those differences in rev-vdW-DF2 by a mean 0.11 eV (13% of their mean size) and at most 0.53 eV, in 18 cases, and the formation energies by a mean 0.09 eV (5% of their mean size) and at most 0.59 eV, in 20 cases.", "Between the atoms, a larger slab moved those differences in rev-vdW-DF2 by a mean 0.08 eV (4% of their mean size) and at most 0.37 eV, in 9 cases, and the formation energies by a mean 0.05 eV (4% of their mean size) and at most 0.20 eV, in 9 cases.", "With three times the starts, on the same potential, 1 of 119 states and 1 of 15 tops were new or over 0.05 eV lower."], "states": {"on the face": {"formation_energy_eV": {"from": "½ H2, in the gas", "rev-vdW-DF2": -0.23, "RPBE": -0.1, "BEEF-vdW": -0.08, "r²SCAN+rVV10": -0.31, "range": "0.23 eV, 128% of their mean size", "signs": "agree"}, "in_rev-vdW-DF2": {"depth_Å": -1.38, "height_over_the_clean_face's_outermost_atoms_Å": 1.21, "nearest_neighbours_Å": {"Co": [1.64], "Si": [1.72]}, "bader_charge_e": -0.44, "largest_move_of_a_film_atom_Å": 0.08, "strain_energy_of_the_film_without_its_guests_on_the_structures_mesh_eV": 0.03, "wavenumbers_cm-1": "500 907 1386", "it_and_its_neighbours_Å": "H 0.00 0.00 1.21; Co -0.60 -0.96 0.02; Si 0.17 1.25 0.04"}}, "shallow": {"formation_energy_eV": {"from": "½ H2, in the gas", "rev-vdW-DF2": 0.61, "RPBE": 0.75, "BEEF-vdW": 0.83, "r²SCAN+rVV10": 0.64, "range": "0.22 eV, 31% of their mean size", "signs": "agree"}, "energy_over_that_on_the_face_eV": {"rev-vdW-DF2": 0.84, "RPBE": 0.85, "BEEF-vdW": 0.91, "r²SCAN+rVV10": 0.95, "range": "0.11 eV, 12% of their mean size", "signs": "agree"}, "in_rev-vdW-DF2": {"depth_Å": 0.74, "height_over_the_clean_face's_outermost_atoms_Å": -1.25, "nearest_neighbours_Å": {"Co": [1.59, 1.65, 1.7]}, "bader_charge_e": -0.23, "largest_move_of_a_film_atom_Å": 0.1, "strain_energy_of_the_film_without_its_guests_on_the_structures_mesh_eV": 0.16, "wavenumbers_cm-1": "860 1091 1378", "it_and_its_neighbours_Å": "H 0.00 0.00 -1.25; Co 0.47 -0.92 -0.03; Co -0.90 1.33 -0.86; Co 1.38 0.39 -2.16"}}, "deep": {"formation_energy_eV": {"from": "½ H2, in the gas", "rev-vdW-DF2": 0.76, "RPBE": 0.89, "BEEF-vdW": 0.97, "r²SCAN+rVV10": 0.81, "range": "0.21 eV, 24% of their mean size", "signs": "agree"}, "energy_over_that_on_the_face_eV": {"rev-vdW-DF2": 1.0, "RPBE": 0.99, "BEEF-vdW": 1.06, "r²SCAN+rVV10": 1.12, "range": "0.13 eV, 12% of their mean size", "signs": "agree"}, "in_rev-vdW-DF2": {"depth_Å": 2.89, "height_over_the_clean_face's_outermost_atoms_Å": -3.46, "nearest_neighbours_Å": {"Co": [1.65, 1.65, 1.68], "Si": [2.09, 2.09]}, "bader_charge_e": -0.24, "largest_move_of_a_film_atom_Å": 0.09, "strain_energy_of_the_film_without_its_guests_on_the_structures_mesh_eV": 0.17, "wavenumbers_cm-1": "990 1114 1228", "it_and_its_neighbours_Å": "H 0.00 0.00 -3.46; Co -0.43 0.88 -2.14; Co 0.84 -1.36 -3.04; Co -1.37 -0.43 -4.33; Si 1.79 0.95 -2.95; Si 0.95 -0.50 -5.26"}}}, "barriers": {"rates": "By transition-state theory for one atom, at kT/h over the highest in free energy of the top and the two states, with no tunnelling or count of equivalent paths. Only that atom vibrates, harmonically and as in rev-vdW-DF2, with modes under 50 cm⁻¹ raised to that. At a top it has the two modes across its own motion.", "°C": [200, 300, 400], "from the face to the shallow state": {"route": "PET-MAD's route has 1 saddle.", "inward": {"barrier_eV": {"rev-vdW-DF2": 0.98, "RPBE": 0.97, "BEEF-vdW": 1.04, "r²SCAN+rVV10": 1.08, "range": "0.11 eV, 11% of their mean size"}, "rev-vdW-DF2_zero_point_change_to_the_top_eV": 0.02, "rev-vdW-DF2_prefactor_at_300_°C_per_s": "7.8e+12", "log10_rate_constant_per_s": {"rev-vdW-DF2": [2.2, 4.1, 5.4], "RPBE": [2.3, 4.2, 5.5], "BEEF-vdW": [1.5, 3.6, 5.0], "r²SCAN+rVV10": [1.1, 3.2, 4.6], "range": [1.2, 1.0, 0.9]}}, "outward": {"barrier_eV": {"rev-vdW-DF2": 0.13, "RPBE": 0.12, "BEEF-vdW": 0.13, "r²SCAN+rVV10": 0.13, "range": "0.01 eV, 8% of their mean size"}, "rev-vdW-DF2_zero_point_change_to_the_top_eV": -0.01, "rev-vdW-DF2_prefactor_at_300_°C_per_s": "1.0e+13", "log10_rate_constant_per_s": {"rev-vdW-DF2": [11.7, 11.9, 12.1], "RPBE": [11.7, 12.0, 12.2], "BEEF-vdW": [11.7, 12.0, 12.2], "r²SCAN+rVV10": [11.6, 11.9, 12.1], "range": [0.1, 0.1, 0.1]}}, "top_in_rev-vdW-DF2": {"depth_Å": 0.27, "height_over_the_clean_face's_outermost_atoms_Å": -0.83, "nearest_neighbours_Å": {"Co": [1.53, 1.56], "Si": [1.71]}, "bader_charge_e": -0.42, "largest_move_of_a_film_atom_Å": 0.2, "strain_energy_of_the_film_without_its_guests_on_the_structures_mesh_eV": 0.3, "wavenumbers_cm-1": "1222 1930", "it_and_its_neighbours_Å": "H 0.00 0.00 -0.83; Co 0.97 -0.86 -0.02; Co -0.42 1.50 -0.87; Si -1.37 -1.01 -0.62"}, "minima_on_its_two_sides_in_rev-vdW-DF2": {"outer": {"is": "on the face", "depth_Å": -1.09, "eV_against_the_top_on_the_structures_mesh": -0.76}, "inner": {"is": "shallow", "depth_Å": 0.74, "eV_against_the_top_on_the_structures_mesh": -0.13}}}, "from the shallow state to the deep state": {"route": "PET-MAD's route has 5 saddles, of which DFT tried the highest 4.", "inward": {"no_single_barrier_or_rate": "In rev-vdW-DF2 on the structures' mesh, the route passes a minimum 0.76 eV under this state, at a depth of -1.4 Å, from which it has to climb 1.23 eV. That minimum would hold the atom, and the top's height wouldn't give the time that this way takes.", "top_over_this_state_eV": {"rev-vdW-DF2": 0.46, "RPBE": 0.46, "BEEF-vdW": 0.49, "r²SCAN+rVV10": 0.52, "range": "0.06 eV, 12% of their mean size"}}, "outward": {"no_single_barrier_or_rate": "In rev-vdW-DF2 on the structures' mesh, the route passes a minimum 0.93 eV under this state, at a depth of -1.4 Å, from which it has to climb 0.90 eV. That minimum would hold the atom, and the top's height wouldn't give the time that this way takes.", "top_over_this_state_eV": {"rev-vdW-DF2": 0.31, "RPBE": 0.32, "BEEF-vdW": 0.35, "r²SCAN+rVV10": 0.35, "range": "0.04 eV, 12% of their mean size"}}, "top_in_rev-vdW-DF2": {"depth_Å": 2.28, "height_over_the_clean_face's_outermost_atoms_Å": -2.77, "nearest_neighbours_Å": {"Co": [1.53, 1.54], "Si": [1.68]}, "bader_charge_e": -0.44, "largest_move_of_a_film_atom_Å": 0.26, "strain_energy_of_the_film_without_its_guests_on_the_structures_mesh_eV": 0.44, "wavenumbers_cm-1": "1333 2035", "it_and_its_neighbours_Å": "H 0.00 0.00 -2.77; Co 0.24 -1.47 -3.11; Co -1.03 0.94 -2.12; Si 1.27 1.07 -2.99"}, "minima_on_its_two_sides_in_rev-vdW-DF2": {"outer": {"is": "shallow", "depth_Å": 1.76, "eV_against_the_top_on_the_structures_mesh": -0.17}, "inner": {"is": "deep", "depth_Å": 2.89, "eV_against_the_top_on_the_structures_mesh": -0.3}}}}, "doubts": ["Some of these results are doubtful; see the notes after them."], "notes_on_the_results": {"doubts": ["The clean slab may be a magnet, as its test with spin gave no usable energy."]}, "run_times": ["rev-vdW-DF2 single points on a crystal at several volumes in VASP (8 atoms): 525 s on 16 vCPUs (AMD EPYC).", "RPBE single points on a crystal at several volumes in VASP (8 atoms): 93 s on 16 vCPUs (AMD EPYC).", "BEEF-vdW single points on a crystal at several volumes in VASP (8 atoms): 598 s on 16 vCPUs (AMD EPYC).", "r²SCAN+rVV10 single points on a crystal at several volumes in VASP (8 atoms): 354 s on 16 vCPUs (AMD EPYC).", "a search with the learned potential PET-MAD, 6 runs (80 to 81 atoms): 24 to 1,265 s each on 16 vCPUs (AMD EPYC, Intel Xeon).", "rev-vdW-DF2 relaxation of a slab in VASP, with the learned potential PET-MAD choosing the steps, 14 runs (80 to 81 atoms): 624 to 2,891 s each on 16 vCPUs (AMD EPYC, Intel Xeon).", "rev-vdW-DF2 single point on a slab in VASP, with Bader's charges by critic2, 9 runs (80 to 81 atoms): 737 to 1,060 s each on 16 vCPUs (AMD EPYC, Intel Xeon).", "RPBE, BEEF-vdW and r²SCAN+rVV10 single points on a slab in VASP, 6 runs (80 to 81 atoms): 2,027 to 4,778 s each on 16 vCPUs (AMD EPYC).", "rev-vdW-DF2 test for spin in VASP (80 atoms): 7,568 s on 16 vCPUs (AMD EPYC).", "rev-vdW-DF2 test for spin, force constants of a guest, and single point without it in VASP, 5 runs (81 atoms): 5,375 to 9,205 s each on 16 vCPUs (AMD EPYC, Intel Xeon).", "rev-vdW-DF2 search for a saddle in VASP, with the learned potential PET-MAD choosing the steps, 5 runs (81 atoms): 1,120 to 2,105 s each on 16 vCPUs (AMD EPYC).", "rev-vdW-DF2 relaxations from a saddle's two sides in VASP, with the learned potential PET-MAD choosing the steps, 2 runs (81 atoms): 2,108 to 2,389 s each on 16 vCPUs (AMD EPYC).", "rev-vdW-DF2 relaxation of a molecule, and its single points in four functionals, in VASP (2 atoms): 132 s on 16 vCPUs (AMD EPYC)."]}